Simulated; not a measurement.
{"formula": "MgInBr3", "space_group": "Pnma", "property": "phonon spectrum", "method": {"name": "harmonic phonons by finite displacements in r²SCAN+rVV10", "program": "Our DFT code for the forces and phonopy 4.13 for the interpolation, with our own scripts for the force constants and sums", "known_error": "In our tests of r²SCAN, 11 of 136 crystals with a measured structure had an imaginary mode, and in 7 crystals whose lowest mode was at 20i to 73i cm⁻¹, VASP's lay within 9 cm⁻¹ of it."}, "notes": ["The LO–TO splitting is from Born charges and ε∞ found by perturbation theory in our DFT code with r²SCAN.", "The optical frequencies at Γ are without the shift of the longitudinal modes.", "The zone's boundary is listed only where a wave doubles the cell.", "A negative frequency is an imaginary one.", "Wavevectors q are in the reciprocal axes of the conventional cell.", "The remaining notes are on the crystal's structure and ground state.", "The gap of a halide in r²SCAN+rVV10 is typically 25 to 35% too narrow, by our tests."], "caution": "Some of these results are doubtful; see the notes after them.", "structure": {"cell": {"a": 9.415, "b": 3.926, "c": 15.235}, "sites": [["Mg", "4c", 0.1612, 0.25, 0.0553], ["In", "4c", 0.4666, 0.25, 0.8248], ["Br", "4c", 0.0241, 0.25, 0.8982], ["Br", "4c", 0.1725, 0.25, 0.4977], ["Br", "4c", 0.2752, 0.25, 0.2108]], "relaxed_in": "r²SCAN+rVV10", "starting_structure": "a measured one from the Crystallography Open Database"}, "values": {"has_imaginary_modes": null, "highest_frequency_cm-1": 297, "optical_frequencies_at_gamma_cm-1": [28, 29, 29, 33, 36, 37, 39, 40, 48, 48, 49, 50, 51, 54, 55, 62, 63, 67, 69, 71, 74, 76, 77, 78, 81, 88, 88, 89, 89, 90, 92, 93, 95, 96, 98, 110, 110, 112, 122, 127, 132, 144, 145, 146, 146, 197, 198, 200, 200, 232, 233, 233, 235, 266, 273, 283, 294], "highest_longitudinal_frequency_at_gamma_cm-1": 297, "frequencies_at_zone_boundary_cm-1": {"q = (0, 1/2, 1/2)": [-6, -6, 29, 29, 32, 32, 39, 39, 40, 40, 60, 60, 73, 73, 73, 73, 76, 76, 78, 78, 83, 83, 87, 87, 92, 92, 94, 94, 94, 94, 100, 100, 101, 101, 101, 101, 107, 107, 114, 114, 127, 127, 128, 128, 139, 139, 140, 140, 190, 190, 190, 190, 230, 230, 230, 230, 270, 270, 270, 270], "q = (0, 1/2, 0)": [-5, -5, 29, 29, 32, 32, 39, 39, 40, 40, 59, 59, 72, 72, 73, 73, 77, 77, 77, 77, 83, 83, 86, 86, 92, 92, 95, 95, 96, 96, 99, 99, 101, 101, 101, 101, 107, 107, 114, 114, 127, 127, 127, 127, 139, 139, 141, 141, 190, 190, 190, 190, 230, 230, 230, 230, 270, 270, 270, 270], "q = (0, 0, 1/2)": [17, 17, 17, 17, 27, 27, 34, 34, 39, 39, 41, 41, 47, 47, 52, 52, 55, 55, 65, 65, 74, 74, 75, 75, 79, 79, 80, 80, 88, 88, 89, 89, 92, 92, 93, 93, 99, 99, 110, 110, 116, 116, 130, 130, 144, 144, 146, 146, 197, 197, 200, 200, 232, 232, 237, 237, 278, 278, 295, 295], "q = (1/2, 0, 0)": [23, 23, 30, 30, 32, 32, 32, 32, 38, 38, 40, 40, 48, 48, 54, 54, 58, 58, 58, 58, 72, 72, 75, 75, 78, 78, 78, 78, 86, 86, 92, 92, 93, 93, 95, 95, 101, 101, 109, 109, 120, 120, 129, 129, 143, 143, 148, 148, 198, 198, 199, 199, 232, 232, 249, 249, 281, 281, 283, 283], "q = (1/2, 0, 1/2)": [25, 25, 28, 28, 31, 31, 31, 31, 39, 39, 40, 40, 49, 49, 54, 54, 58, 58, 65, 65, 65, 65, 76, 76, 78, 78, 78, 78, 86, 86, 92, 92, 93, 93, 95, 95, 103, 103, 107, 107, 118, 118, 131, 131, 143, 143, 148, 148, 198, 198, 199, 199, 232, 232, 246, 246, 278, 278, 287, 287], "q = (1/2, 1/2, 0)": [30, 30, 30, 30, 38, 38, 38, 38, 43, 43, 43, 43, 74, 74, 74, 74, 76, 76, 76, 76, 86, 86, 86, 86, 95, 95, 95, 95, 96, 96, 96, 96, 101, 101, 101, 101, 110, 110, 110, 110, 126, 126, 126, 126, 141, 141, 141, 141, 190, 190, 190, 190, 230, 230, 230, 230, 270, 270, 270, 270], "q = (1/2, 1/2, 1/2)": [30, 30, 30, 30, 38, 38, 38, 38, 43, 43, 43, 43, 74, 74, 74, 74, 76, 76, 76, 76, 86, 86, 86, 86, 94, 94, 94, 94, 98, 98, 98, 98, 100, 100, 100, 100, 110, 110, 110, 110, 126, 126, 126, 126, 141, 141, 141, 141, 190, 190, 190, 190, 230, 230, 230, 230, 270, 270, 270, 270]}, "dispersion_cm-1": {"(ζ, 0, 0)": {"ζ = 0": [0, 0, 0, 28, 29, 29, 33, 36, 39, 40, 42, 48, 48, 49, 51, 54, 55, 58, 62, 63, 67, 69, 74, 76, 77, 78, 81, 88, 88, 89, 89, 90, 92, 92, 93, 95, 96, 110, 110, 111, 113, 122, 127, 132, 143, 145, 146, 146, 197, 198, 200, 200, 233, 233, 235, 266, 270, 273, 283, 297], "ζ = 1/4*": [14, 17, 19, 29, 30, 30, 31, 35, 40, 40, 43, 45, 47, 47, 49, 52, 55, 62, 62, 63, 65, 67, 74, 77, 77, 80, 83, 85, 86, 87, 91, 91, 91, 93, 93, 94, 98, 107, 109, 111, 116, 122, 128, 131, 144, 144, 146, 148, 198, 198, 199, 200, 231, 233, 241, 260, 273, 278, 282, 292], "ζ = 1/2": [23, 23, 30, 30, 32, 32, 32, 32, 38, 38, 40, 40, 48, 48, 54, 54, 58, 58, 58, 58, 72, 72, 75, 75, 78, 78, 78, 78, 86, 86, 92, 92, 93, 93, 95, 95, 101, 101, 109, 109, 120, 120, 129, 129, 143, 143, 148, 148, 198, 198, 199, 199, 232, 232, 249, 249, 281, 281, 283, 283]}, "(0, ζ, 0)": {"ζ = 0": [0, 0, 0, 28, 29, 29, 33, 36, 37, 40, 48, 48, 49, 49, 50, 51, 54, 55, 62, 63, 67, 69, 71, 76, 77, 78, 81, 87, 88, 88, 89, 90, 90, 92, 93, 95, 96, 98, 110, 110, 112, 122, 127, 132, 143, 145, 146, 146, 197, 200, 200, 232, 233, 233, 235, 250, 266, 273, 283, 294], "ζ = 1/4*": [26, 27, 28, 30, 34, 39, 44, 45, 45, 50, 50, 52, 54, 56, 60, 61, 61, 63, 72, 74, 79, 80, 81, 82, 83, 84, 84, 90, 92, 92, 94, 95, 95, 99, 100, 101, 105, 109, 112, 113, 119, 122, 123, 124, 141, 142, 142, 142, 211, 212, 214, 217, 227, 227, 236, 242, 255, 264, 268, 268], "ζ = 5/12*": [-11, 10, 30, 32, 33, 35, 38, 41, 41, 42, 56, 59, 68, 69, 73, 73, 74, 75, 76, 77, 80, 84, 84, 86, 89, 90, 91, 93, 94, 96, 97, 98, 99, 100, 101, 102, 110, 110, 115, 116, 126, 126, 128, 128, 138, 139, 140, 141, 193, 194, 194, 194, 228, 229, 232, 232, 265, 267, 271, 272], "ζ = 1/2": [-5, -5, 29, 29, 32, 32, 39, 39, 40, 40, 59, 59, 72, 72, 73, 73, 77, 77, 77, 77, 83, 83, 86, 86, 92, 92, 95, 95, 96, 96, 99, 99, 101, 101, 101, 101, 107, 107, 114, 114, 127, 127, 127, 127, 139, 139, 141, 141, 190, 190, 190, 190, 230, 230, 230, 230, 270, 270, 270, 270]}, "(0, 0, ζ)": {"ζ = 0": [0, 0, 0, 28, 29, 29, 33, 36, 37, 39, 40, 48, 49, 50, 51, 54, 55, 56, 63, 67, 69, 71, 74, 76, 77, 78, 81, 84, 88, 89, 89, 90, 92, 93, 93, 95, 96, 98, 110, 111, 112, 122, 127, 132, 144, 145, 146, 146, 197, 198, 200, 200, 232, 233, 235, 238, 273, 283, 294, 297], "ζ = 1/4*": [9, 9, 14, 24, 24, 32, 35, 35, 36, 39, 40, 47, 48, 48, 51, 53, 54, 56, 64, 66, 72, 73, 75, 76, 76, 79, 81, 84, 88, 88, 89, 89, 92, 93, 93, 93, 97, 100, 110, 111, 113, 120, 128, 132, 144, 145, 146, 146, 197, 197, 200, 200, 232, 233, 236, 238, 275, 282, 294, 296], "ζ = 1/2": [17, 17, 17, 17, 27, 27, 34, 34, 39, 39, 41, 41, 47, 47, 52, 52, 55, 55, 65, 65, 74, 74, 75, 75, 79, 79, 80, 80, 88, 88, 89, 89, 92, 92, 93, 93, 99, 99, 110, 110, 116, 116, 130, 130, 144, 144, 146, 146, 197, 197, 200, 200, 232, 232, 237, 237, 278, 278, 295, 295]}}, "density_of_states": {"bin_width_cm-1": 20, "percent_of_modes": [1, 11, 13, 12, 21, 10, 6, 6, 0, 2, 4, 6, 2, 6, 1], "percent_imaginary": 0.1}, "mean_frequency_cm-1": null, "zero_point_energy_meV_per_atom": null, "vibrational_entropy_J_per_K_mol_atoms": null, "isochoric_heat_capacity_J_per_K_mol_atoms": null}, "ground_state": {"method": "r²SCAN+rVV10", "program": "our DFT code", "energy_above_hull_meV_per_atom": 4, "magnetic_order": "none"}, "notes_on_the_results": {"notes": ["The force constants are from frozen waves at 8 distinct wavevectors, on a superlattice that is at least 7 Å across. One more wave was calculated, where the interpolation was imaginary.", "It isn't settled whether any mode is imaginary. The lowest calculated mode is 6i cm⁻¹ at q = (0, 1/2, 1/2). That mode's stiffness is within the calculation's noise of zero. It has 64% of its kinetic energy on Br and 35% on In. Br moves furthest.", "The sums over the modes don't count as values, since they need every mode to be real, which is in doubt. With every imaginary mode taken as a real one of the same size, the sums over the zone give a mean frequency of 112 cm⁻¹, a zero-point energy of 20.8 meV per atom, and at 298 K an entropy of 45.9 and a heat capacity of 24.1 J/(K·mol of atoms). The lowest gap in the spectrum runs from 132 to 138 cm⁻¹.", "The dispersion's lines are in the reciprocal axes of the conventional cell, and run from Γ up to the wave that doubles the primitive cell. A point with * is interpolated, which is least sure for the lowest branches, and can make a real mode imaginary. At ζ = 0 the longitudinal modes have their shift for that direction. On a superlattice under 10 Å across, a low mode with * can be off by half or more, as one was in our test of HfVGe. A mode with * that lies below the lowest calculated one may be the interpolation's own error. Here the interpolation may well make the lowest modes too soft."]}, "run_times": {"this_property": ["Our DFT code, r²SCAN+rVV10 single point, 2 runs (20 atoms): 26 s (40 k-points) and 32 s (48 k-points) on 4 vCPUs (AMD EPYC).", "Our DFT code, r²SCAN+rVV10 single point, 90 runs: from 11 s (20 atoms, 48 k-points) to 2.0 min (100 atoms, 8 k-points) on 16 vCPUs (AMD EPYC), summing to 46 min.", "Our DFT code, r²SCAN DFPT permittivity and Born charges with their ground state (20 atoms, 36 k-points, further k-points of its own for the field's response): 47 s on 16 vCPUs (AMD EPYC).", "phonopy, phonon spectrum and thermal properties from given force constants (20 atoms): 3 s on 4 vCPUs (AMD EPYC).", "phonopy, phonon density of states from given force constants (20 atoms): 1 s on 4 vCPUs (AMD EPYC).", "phonopy, phonon dispersion from given force constants (20 atoms): 2 s on 4 vCPUs (AMD EPYC).", "Together these used 13 vCPU-hours."]}}